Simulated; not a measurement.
{"formula": "LaIr3", "space_group": "R-3m", "property": "relaxed structure and ground state", "method": {"name": "MS2", "program": "VASP 6.6.1", "in_general": "The crystal is relaxed with density functional theory in VASP, a plane-wave PAW code, using MS2, a meta-GGA functional, with spin. DFT starts from a learned potential's guess (PET-MAD or PET-OMat) where that lies near the starting structure, and from the starting structure too where the guess goes far. A few collinear magnetic orders are tried wherever a moment survives, and the relaxation keeps the starting symmetry unless such an order lowers it. All this is at 0 K, for perfectly ordered crystals, without zero-point energy, spin–orbit coupling, a Hubbard U or long-range dispersion forces. VASP gives the energies, forces and stresses, and our own optimiser moves the atoms and the cell, with the stress corrected for the finite cutoff. In our tests, runs on one structure settled in states up to 0.17 eV per atom apart, and volumes were up to 8% too small."}, "structure": {"cell": {"a": 5.341, "c": 26.345}, "sites": [["La", "3a", 0, 0, 0], ["La", "6c", 0, 0, 0.14], ["Ir", "3b", 0, 0, 0.5], ["Ir", "6c", 0, 0, 0.3317], ["Ir", "18h", 0.1645, 0.8355, 0.4135]], "relaxed_in": "MS2", "starting_structure": "a calculated one from the Materials Project", "before_relaxation": {"space_group": "R-3m", "cell": {"a": 5.393, "c": 26.583}, "sites": [["La", "3a", 0, 0, 0], ["La", "6c", 0, 0, 0.1396], ["Ir", "3b", 0, 0, 0.5], ["Ir", "6c", 0, 0, 0.3313], ["Ir", "18h", 0.1641, 0.8359, 0.4134]]}}, "values": {"volume_Å3_per_atom": 18.08, "density_g_per_cm3": 16.43, "formation_energy_eV_per_atom": -0.468, "band_gap_eV": 0.0, "magnetic_order": "none"}, "notes_on_the_results": {"notes": ["Relaxed LaIr₃: space group R-3m, 12 atoms in the primitive cell, 18.08 Å³ per atom, 16.43 g/cm³", "Neighbours: La1 has 18 Ir (6 at 3.08 and 12 at 3.40 Å) and 2 La at 3.69 Å. La2 has 12 Ir (6 at 3.10, 3 at 3.16 and 3 at 3.37 Å) and 4 La (3 at 3.39 and 1 at 3.69 Å). Ir1 has 6 Ir at 2.74 Å and 6 La at 3.16 Å [icosahedron]. Ir2 has 9 Ir (3 at 2.59, 3 at 2.64 and 3 at 3.08 Å) and 3 La at 3.08 Å. Ir3 has 7 Ir at 2.59 to 2.74 Å and 5 La (2 at 3.10, 1 at 3.37 and 2 at 3.40 Å) [icosahedron].", "Formation energy: −0.468 eV per atom, from double hcp La (space group P6_3/mmc) and fcc Ir (space group Fm-3m).", "Magnetism: no moments. No lower state came from starting with parallel or opposed spins.", "Band gap (MS2): none, so it is a metal. The density of states at the Fermi level, averaged over about 0.1 eV, is 0.88 per eV per atom."]}, "run_times": {"this_calculation": ["VASP, MS2 single point, 11 runs (12 atoms, light settings): from 4.9 min (25 k-points, spin-polarised) to 12 min (108 k-points, spin-polarised) on 4 vCPUs (AMD EPYC), summing to 1.7 h.", "VASP, MS2 single point, 2 runs (12 atoms): 6.0 min (108 k-points, spin-polarised, light settings) and 27 min (256 k-points) on 16 vCPUs (AMD EPYC).", "The learned potential PET-OMat, finite-difference Hessian to precondition DFT's relaxation, 2 runs (12 atoms): 10 to 11 s each on 4 vCPUs.", "VASP, MS2 relaxation, 2 runs (12 atoms, 4 steps): 6.9 min (108 k-points) and 28 min (256 k-points) on 16 vCPUs (AMD EPYC).", "VASP, MS2 single point with band energies (12 atoms, 242 k-points, bands at 68 k-points): 14 min on 16 vCPUs (AMD EPYC).", "Together these used 29 vCPU-hours."]}}